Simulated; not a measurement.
{"formula": "ZrV2F8", "space_group": "C2/m", "property": "electric field gradients and quadrupole couplings", "method": {"name": "r²SCAN+U (U = 1 eV on V)", "program": "dft", "known_error": "In our tests on 74 crystals, none a known magnet or with a U, 83 quadrupole couplings lay typically 10% from the measured ones, but small ones can be far off, and in four salts with nearly degenerate d orbitals Fe's Mössbauer splittings were mostly 1.6 to 3 times too large."}, "notes": ["The gradients are for atoms at rest. Vzz is the tensor's principal value of largest size. A coupling is the size of eQVzz/h, for the isotope's tabulated quadrupole moment Q (Stone, IAEA, INDC(NDS)-0833, 2021). A site's number counts its element's sites in the structure's order.", "The gradients are those of the magnetic state, whose order, uneven filling of the orbitals or slight distortion can give a site a gradient or an asymmetry that the structure's symmetry forbids. Where it makes a site's atoms differ, the largest is given. An NQR line leaves out the hyperfine field of that order, which would split it.", "The remaining notes are on the crystal's structure and ground state.", "In our tests on five chlorides and bromides, the gap in r²SCAN with a U was up to 1.5 eV too narrow. We have tested no fluoride, whose gap may be several eV too narrow.", "r²SCAN+U can choose the wrong magnetic order, or give one to a crystal that really has none."], "values": {"sites": {"Zr": {"Vzz_1e21_V_per_m2": 9.37, "asymmetry": 0.07, "isotope": "91Zr", "quadrupole_coupling_size_MHz": 39.9, "highest_NQR_line_MHz": 11.9}, "V": {"Vzz_1e21_V_per_m2": 2.07, "asymmetry": 0.28, "Vzz_axis": "towards a neighbouring F", "isotope": "51V", "quadrupole_coupling_size_MHz": 2.6, "highest_NQR_line_MHz": 0.553}, "F1": {"Vzz_1e21_V_per_m2": 6.68, "asymmetry": 0.13}, "F2": {"Vzz_1e21_V_per_m2": -7.27, "asymmetry": 0.76}, "F3": {"Vzz_1e21_V_per_m2": 6.34, "asymmetry": 0.08}}}, "structure": {"cell": {"a": 9.598, "b": 7.115, "c": 4.283, "beta": 93.9}, "sites": [["Zr", "2a", 0, 0, 0], ["V", "4i", 0.3824, 0, 0.737], ["F", "4i", 0.1679, 0, 0.7445], ["F", "4i", 0.4003, 0, 0.2404], ["F", "8j", 0.099, 0.2093, 0.2457]], "relaxed_in": "r²SCAN+U (U = 1 eV on V)", "starting_structure": "a calculated one from the Alexandria database"}, "ground_state": {"method": "r²SCAN+U", "program": "dft", "energy_above_hull_meV_per_atom": 60, "magnetic_order": "antiferromagnetic"}, "notes_on_the_results": {"notes": ["By Löwdin's projections, V's d orbitals hold 3.45 electrons, and dxy + dx²−y² − (dxz + dyz)/2 − dz² is +0.01, with z along the axis of Vzz. These counts move charge from anions to cations, so they compare only between sites with like neighbours, and to about 0.03 electron. A positive imbalance makes Vzz more positive, but uneven p orbitals, which aren't counted, often outweigh it."]}, "run_times": {"this_property": ["r²SCAN+U single point with electric field gradients (11 atoms, 288 k-points, spin-polarised): 33 s on 16 vCPUs (AMD EPYC).", "r²SCAN+U single point (11 atoms, 288 k-points, spin-polarised): 26 s on 16 vCPUs (AMD EPYC).", "Together these used 16 vCPU-minutes."]}}